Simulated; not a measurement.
{"formula": "NaSr2AcF8", "space_group": "Pmmm", "property": "refractive index and optical absorption", "method": {"name": "r²SCAN by independent particles, moved to HSE06's gap, without excitons, local fields, phonons or spin–orbit coupling", "program": "dft", "known_error": "In our tests on 54 crystals with direct gaps over 1.2 eV, it missed the refractive index measured below the gap by 3% on average, while Abbe numbers were about a quarter too high, and absorption near the edge was often only half the measured."}, "notes": ["The onsets rest on HSE06's gap, which is too narrow in such halides, and leave out excitons, which lower a real edge and so take back part of that error. In our tests on five, that gap lay from 1.5 eV under the measured edge of absorption to 0.3 above it.", "The remaining notes are on the crystal's structure and ground state.", "The gap of a halide in r²SCAN is typically 25 to 35% too narrow, by our tests."], "structure": {"cell": {"a": 4.152, "b": 5.796, "c": 8.232}, "sites": [["Na", "1a", 0, 0, 0], ["Sr", "2t", 0.5, 0.5, 0.2286], ["Ac", "1c", 0, 0, 0.5], ["F", "2o", 0.5, 0.2492, 0], ["F", "2p", 0.5, 0.249, 0.5], ["F", "4u", 0, 0.2555, 0.2611]], "relaxed_in": "r²SCAN", "starting_structure": "a calculated one from the Alexandria database"}, "values": {"refractive_index_at_long_wavelengths": 1.46, "electronic_permittivity": 2.14, "refractive_index_at_589_nm": 1.47, "refractive_index_at_589_nm_by_polarisation": {"along a": 1.46, "along b": 1.47, "along c": 1.47}, "birefringence_at_long_wavelengths": 0.01, "birefringence_at_589_nm": 0.01, "abbe_number": 99, "onset_of_direct_absorption_at_1_per_μm_eV": 8.46, "onset_above_band_gap_eV": 0.6, "onset_of_direct_absorption_at_10_per_μm_eV": 9.45, "direct_absorption_at_589_nm_per_μm": 0, "efficiency_of_an_ideal_solar_cell_0.5_μm_thick_by_direct_absorption_percent": 0.0}, "ground_state": {"method": "r²SCAN", "program": "dft", "energy_above_hull_meV_per_atom": 70, "magnetic_order": "none"}, "notes_on_the_results": {"notes": ["Every transition is moved up by 1.36 eV, which makes the least direct gap 7.88 eV, as in HSE06. The band gap in HSE06 is 7.86 eV, and without phonons nothing is absorbed between the two.", "The transition across r²SCAN's least direct gap, at Γ, is weak: its Kane energy 2|p|²/m is 0.41 eV, as a mean over polarisations (0.00 along a, 1.2 along b and 0.00 along c). The first transition at that point whose mean Kane energy is 1 eV or more lies 0.59 eV higher.", "Direct absorption that is under 1 per μm, but can still matter in a thick piece, begins at the least direct gap of 7.88 eV.", "Some polarisation reaches 1 per μm at 7.98 eV, and at 8.52 eV all of them do, a spread of 0.54 eV. By axis, it is first reached at 8.52 eV along a, 7.98 eV along b and 8.47 eV along c.", "Up to 15 eV, the mean ε₂, smoothed by 0.1 eV, has a peak of 3.5 at 13.3 eV."]}, "run_times": {"this_property": ["HSE06 single point (12 atoms, 32 k-points): 18 s on 16 vCPUs (Intel Xeon).", "r²SCAN single point with independent-particle optics, 2 runs (12 atoms, 90 k-points): 24 s (1 k-point for the optics, 52 empty bands) and 5.8 min (69 empty bands, k·p interpolation between the k-points) on 4 vCPUs (Intel Xeon).", "Together these used 29 vCPU-minutes."]}}